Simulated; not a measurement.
{"series": "Ir(cod)(Cp)* (cod is 1,5-cyclooctadiene, C8H12) (Cp is cyclopentadienyl, C5H5), on the clean faces of conductors", "what_changes": "the face", "about": "These values are gathered from the members' own records, and the series may have further members that aren't given here. A pair of members is compared in the methods that have both. The methods disagree on it if two put it in opposite orders, each by more than any stated margin, and it's otherwise too close to tell if one is within that margin. Signs are counted likewise. A percentage is null where the mean size is within the margin. Agreement between methods doesn't show that they're right.", "quantities": [{"quantity": "the energy of Ir(cod)Cp(g) → Ir(cod)(Cp)*, in eV", "methods_and_checks": ["Plane-wave PAW DFT. rev-vdW-DF2 made the structures and vibrations, from starts that learned potentials proposed, and r²SCAN+rVV10, optB88-vdW and RPBE are single points on those structures. optB88-vdW is close kin to rev-vdW-DF2, so their agreement shows little, and RPBE has no dispersion, so it binds large fragments too weakly. A star marks what is adsorbed. Each fragment is alone in its cell on a clean face, where a film that grows is crowded and rough. Energies are electronic, with no zero-point energy unless they say so. Against 9 binding energies of H, O and small molecules on Ru, Rh and Ir, derived from measurements, the mean absolute error was 0.33 eV (29% of the mean size) in rev-vdW-DF2, 0.49 (43%) in r²SCAN+rVV10, 0.33 (29%) in optB88-vdW and 0.29 (25%) in RPBE. In rev-vdW-DF2, all of them were too strong. RPBE's error is mostly that of NH₃ and two alkanes, which it binds too weakly or not at all. In rev-vdW-DF2, 7 differences between them of over 0.2 eV (0.61 on average) were 25% off, and 100% had the right sign. So rev-vdW-DF2 missed our pass mark (0.2 eV and 25%, with differences under 50% off and 85% right in sign). Trends between faces are barely tested. No measured case had a halogen, a precursor or a large ligand, or was on Mo or a compound. In all 26 whole reactions that were checked against tabulated enthalpies (of metal halides, carbonyls and RuO₄), all four methods put the way from the gaseous precursor to the film too far uphill, by a mean 1.6 to 1.9 eV a molecule (47% to 57% of the mean size). Their spread doesn't show this error, and how it's shared among the steps is unknown."], "members": [{"member": "Ir(100)", "rev-vdW-DF2": -1.78, "r²SCAN+rVV10": -2.21, "optB88-vdW": -1.71, "RPBE": -0.07}, {"member": "Ir(111)", "rev-vdW-DF2": -1.22, "r²SCAN+rVV10": -1.56, "optB88-vdW": -1.28, "RPBE": 0.5}, {"member": "Ir(211)", "note": "It has a ring that lies on the slab, and holds its Ir by only one carbon, so it's well on the way to splitting.", "rev-vdW-DF2": -4.24, "r²SCAN+rVV10": -4.94, "optB88-vdW": -4.05, "RPBE": -0.86}], "agreement": {"margin": 0.05, "all methods but RPBE": {"on_each_member's_sign": {"agree": 3, "disagree": 0}, "on_each_pair's_order": {"agree": 3, "disagree": 0}}, "all methods": {"on_each_member's_sign": {"agree": 2, "disagree": 1}, "on_each_pair's_order": {"agree": 3, "disagree": 0}}, "r²SCAN+rVV10 against rev-vdW-DF2": {"on_each_member's_sign": {"agree": 3, "disagree": 0}, "on_each_pair's_order": {"agree": 3, "disagree": 0}, "mean_difference": -0.49, "mean_absolute_difference_as_percent_of_the_mean_size": 20.3, "mean_absolute_difference_in_changes_between_members_as_percent_of_their_mean_size": 11.9}, "optB88-vdW against rev-vdW-DF2": {"on_each_member's_sign": {"agree": 3, "disagree": 0}, "on_each_pair's_order": {"agree": 3, "disagree": 0}, "mean_difference": 0.0667, "mean_absolute_difference_as_percent_of_the_mean_size": 4.4, "mean_absolute_difference_in_changes_between_members_as_percent_of_their_mean_size": 8.3}, "RPBE against rev-vdW-DF2": {"on_each_member's_sign": {"agree": 2, "disagree": 1}, "on_each_pair's_order": {"agree": 3, "disagree": 0}, "mean_difference": 2.27, "mean_absolute_difference_as_percent_of_the_mean_size": 94.1, "mean_absolute_difference_in_changes_between_members_as_percent_of_their_mean_size": 55.3}}}]}